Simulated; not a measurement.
{"formula": "Ta2W3Mo2", "space_group": "R-3m", "property": "relaxed structure and formation energy", "method": {"name": "r²SCAN", "program": "dft", "known_error": "On alloys and other crystals with few anions or none in our tests, it missed measured formation enthalpies by 0.05 eV per atom and volumes by 1.5% on average. Its competing phases and elements may have used any of our builds. Put on one zero, their energies agreed within 0.13 meV per atom in nine of ten, but about one magnetic run in fifty ended in another state."}, "notes": ["A learned potential took the relaxation's first steps, and DFT finished it. No distortion of lower symmetry was looked for, except any that an order of spins or orbitals brings, so the crystal may be unstable against one.", "The values with spin–orbit coupling rest on a further run, with no atom moved. All the others leave it out.", "The hull is built from a list of measured and predicted phases of these elements, in the same method. Most of those were relaxed by a learned potential and then loosely by DFT, which in a few left the potential's cell as it was.", "In our tests the cohesive energies of 22 transition metals missed by 0.4 eV per atom on average, and a compound carries its elements' errors in proportion.", "The states at the Fermi level are averaged over about 0.1 eV.", "A label such as W1 counts that element's sites, in the structure's order.", "The formation energy is relative to bcc Ta, bcc W and bcc Mo.", "Our list of phases has no other structure of this formula, so none was compared."], "values": {"formation_energy_eV_per_atom": -0.129, "energy_above_hull_meV_per_atom": 12, "cohesive_energy_eV_per_atom": 7.43, "band_gap_eV": 0.0, "states_at_fermi_level_per_eV_per_atom": 0.39, "unenhanced_sommerfeld_coefficient_mJ_per_K2_per_mol_of_atoms": 0.92, "density_g_per_cm3": 16.08, "volume_Å3_per_atom": 16.3, "magnetic_order": "none", "formation_energy_with_spin_orbit_eV_per_atom": -0.128, "band_gap_with_spin_orbit_eV": 0.0, "states_at_fermi_level_with_spin_orbit_per_eV_per_atom": 0.37, "dimensions_of_bonding": 3, "is_polar": false, "nearest_neighbours_Å": {"W–Mo": 2.73, "Ta–Mo": 2.74}, "neighbours": {"Ta": "4 Mo (1 at 2.74 and 3 at 2.75 Å), 9 W (3 at 2.79, 3 at 3.17 and 3 at 3.19 Å) and 1 Ta at 2.85 Å", "W1": "6 Mo at 2.77 Å, 2 W at 2.82 Å and 6 Ta at 3.17 Å", "W2": "4 Mo (1 at 2.73 and 3 at 3.21 Å), 4 W (3 at 2.74 and 1 at 2.82 Å) and 6 Ta (3 at 2.79 and 3 at 3.19 Å)", "Mo": "7 W (1 at 2.73, 3 at 2.77 and 3 at 3.21 Å), 4 Ta (1 at 2.74 and 3 at 2.75 Å) and 3 Mo at 3.20 Å"}, "lowest_mixture_of_other_formulas": [{"formula": "Ta3W2Mo3", "space_group": "Immm", "share_of_atoms": 0.516, "formation_energy_eV_per_atom": -0.181, "structure_is_by_analogy": true}, {"formula": "TaW5", "space_group": "Cmmm", "share_of_atoms": 0.277, "formation_energy_eV_per_atom": -0.076, "structure_is_from": "Alexandria"}, {"formula": "Ta2W3Mo4", "space_group": "P-3m1", "share_of_atoms": 0.207, "formation_energy_eV_per_atom": -0.131, "structure_is_from": "Alexandria"}], "energy_above_that_mixture_meV_per_atom": 12}, "structure": {"cell": {"a": 4.51, "c": 19.435}, "sites": [["Ta", "6c", 0, 0, 0.4266], ["W", "3a", 0, 0, 0], ["W", "6c", 0, 0, 0.1448], ["Mo", "6c", 0, 0, 0.2854]], "relaxed_in": "r²SCAN", "before_relaxation": {"source": "a calculated one from the Alexandria database", "space_group": "R-3m", "cell": {"a": 4.53, "c": 19.513}, "sites": [["Ta", "6c", 0, 0, 0.4267], ["W", "3a", 0, 0, 0], ["W", "6c", 0, 0, 0.1445], ["Mo", "6c", 0, 0, 0.2854]]}}, "notes_on_the_results": {"notes": ["The relaxed crystal is itself among the listed phases, one from Alexandria.", "No lower state came from starting with parallel or opposed spins."]}, "run_times": {"relaxation_and_ground_state": ["The learned potential PET-MAD, first guess at the structure, which DFT may not use (7 atoms): 9 s on 4 vCPUs (Intel Xeon).", "r²SCAN single point, 10 runs: from 8 s (7 atoms, 108 k-points, spin-polarised) to 21 s (14 atoms, 169 k-points, spin-polarised, light settings) on 4 vCPUs (AMD EPYC), summing to 2.1 min.", "r²SCAN single point, 2 runs (14 atoms, 160 k-points, spin-polarised, light settings): 14 to 15 s each on 16 vCPUs (AMD EPYC).", "r²SCAN relaxation (7 atoms, 320 k-points, 7 steps): 14 s on 4 vCPUs (AMD EPYC).", "r²SCAN single point with band energies (7 atoms, 392 k-points, bands at 213 k-points): 17 s on 4 vCPUs (AMD EPYC).", "r²SCAN single point with density of states (7 atoms, 196 k-points, 1,568-point k-mesh for the density of states): 13 s on 4 vCPUs (AMD EPYC).", "r²SCAN+SOC single point with density of states (7 atoms, 196 k-points, 1,568-point k-mesh for the density of states): 16 s on 16 vCPUs (AMD EPYC).", "Together these used 24 vCPU-minutes."]}}